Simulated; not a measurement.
{"formula": "Cu3AsS4", "space_group": "I-42m", "property": "Seebeck coefficient against doping and temperature", "of": {"carriers": "holes"}, "method": {"name": "Boltzmann equation at a constant relaxation time, on r²SCAN's bands with spin–orbit coupling", "program": "The DFT code and BoltzTraP2 26.3.1", "known_error": "In our tests on six undoped semimetals at 300 K, it had the wrong sign in four, and missed the measured coefficients by 9 to 177 μV/K. In later tests with the DFT code on ScAs and WSi₂, whose bands overlap by over 1 eV, it had the right signs, and missed their small coefficients by up to 7 μV/K. In our tests on 18 doped crystals with gaps under 1 eV in r²SCAN, it missed 76 measured coefficients by 24 μV/K in the median, and nine in ten by under 100."}, "notes": ["BoltzTraP2 interpolated the bands from 268 k-points that symmetry leaves distinct, and misses further points near the edges by about 1 meV.", "Each mass is that of one parabolic band with as many holes and the same conductivity or Seebeck coefficient. Those are of the holes alone, and count the undoped crystal's own among them.", "The values without an axis are for grains of all orientations side by side.", "While one sign of carrier conducts, the coefficient depends on how the relaxation time changes with energy, and not on its length. The second set of values has scattering in proportion to the density of states, which in doped crystals missed measurements by more, nearly always falling short, and sometimes had the wrong sign. Among undoped semimetals it had the measured sign in CoSi, NbP, NbAs, TaAs and ScAs, but on r²SCAN's bands not in Fe₂VAl.", "Doping only moves the Fermi level in the static crystal's bands, which is crude at 10²¹ per cm³. Phonon drag and polarons are left out, and whether the crystal can be so doped or so heated isn't calculated.", "The remaining notes are on the crystal's structure and ground state.", "r²SCAN puts Cu's and Ag's filled d levels too high, so such a compound's gap is typically 0.6 to 1.1 eV too narrow, and can close."], "caution": "Some of these results are doubtful; see the notes after them.", "structure": {"cell": {"a": 5.258, "c": 10.481}, "sites": [["Cu", "2a", 0, 0, 0], ["Cu", "4d", 0, 0.5, 0.25], ["As", "2b", 0, 0, 0.5], ["S", "8i", 0.2531, 0.2531, 0.1258]], "relaxed_in": "r²SCAN", "starting_structure": "a calculated one from the Materials Cloud three-dimensional crystals database, as copied in the data set Massive Atomic Diversity"}, "values": {"net_doping_per_cm3": [1e+18, 1e+19, 1e+20, 1e+21], "seebeck_coefficient_microvolt_per_K": {"300 K": [23, 59, 175, 65], "600 K": [38, 48, 128, 119], "900 K": [48, 52, 92, 149]}, "seebeck_coefficient_with_scattering_by_density_of_states_microvolt_per_K": {"300 K": [-79, -71, 34, 37], "600 K": [-56, -54, -28, 57], "900 K": [-36, -35, -27, 47]}, "seebeck_coefficient_by_axis_microvolt_per_K": {"a": {"300 K": [4, 40, 170, 67], "600 K": [13, 23, 111, 122], "900 K": [18, 22, 66, 150]}, "c": {"300 K": [63, 98, 184, 62], "600 K": [97, 106, 164, 114], "900 K": [126, 129, 153, 147]}}, "conductivity_over_relaxation_time_1e18_per_ohm_m_s": {"300 K": [2.1, 2.2, 4.5, 39], "600 K": [6.5, 6.5, 7.6, 37], "900 K": [12, 12, 13, 35]}, "conductivity_over_relaxation_time_by_axis_1e18_per_ohm_m_s": {"a": {"300 K": [2.2, 2.2, 4.3, 37], "600 K": [6.8, 6.8, 7.7, 36], "900 K": [13, 13, 14, 34]}, "c": {"300 K": [2.0, 2.1, 4.9, 42], "600 K": [5.7, 5.8, 7.5, 39], "900 K": [10, 10, 11, 35]}}, "undoped_seebeck_coefficient_microvolt_per_K": {"300 K": 19, "600 K": 37, "900 K": 47}, "undoped_seebeck_coefficient_with_scattering_by_density_of_states_microvolt_per_K": {"300 K": -79, "600 K": -56, "900 K": -36}, "undoped_seebeck_coefficient_by_axis_microvolt_per_K": {"a": {"300 K": 1, "600 K": 12, "900 K": 17}, "c": {"300 K": 59, "600 K": 96, "900 K": 126}}, "undoped_conductivity_over_relaxation_time_1e18_per_ohm_m_s": {"300 K": 2.1, "600 K": 6.5, "900 K": 12}, "undoped_conductivity_over_relaxation_time_by_axis_1e18_per_ohm_m_s": {"a": {"300 K": 2.2, "600 K": 6.8, "900 K": 13}, "c": {"300 K": 2.0, "600 K": 5.7, "900 K": 10}}, "undoped_carriers_of_each_sign_per_cm3": {"300 K": 2.1e+19, "600 K": 7.4e+19, "900 K": 1.7e+20}, "fermi_level_below_the_valence_band_top_eV": {"300 K": [0.0, 0.0, 0.05, 0.18], "600 K": [-0.03, -0.02, 0.01, 0.16], "900 K": [-0.05, -0.04, -0.02, 0.13]}, "conductivity_mass_in_electron_masses": {"300 K": [0.69, 0.69, 0.69, 0.72], "600 K": [0.72, 0.72, 0.72, 0.78], "900 K": [0.8, 0.8, 0.8, 0.86]}, "seebeck_mass_in_electron_masses": {"300 K": [2.1, 2.1, 2.2, 2.2], "600 K": [2.3, 2.3, 2.3, 2.3], "900 K": [2.3, 2.3, 2.3, 2.3]}, "highest_power_factor_over_relaxation_time_1e10_W_per_m_K2_s": {"300 K": 21, "600 K": 52, "900 K": 77}, "doping_at_that_power_factor_per_cm3": {"300 K": 4e+20, "600 K": 9e+20, "900 K": 1e+21}, "seebeck_coefficient_at_that_power_factor_microvolt_per_K": {"300 K": 116, "600 K": 124, "900 K": 149}, "overlap_of_these_bands_eV": 0.02}, "ground_state": {"method": "r²SCAN", "program": "dft", "energy_above_hull_meV_per_atom": 22, "magnetic_order": "none"}, "notes_on_the_results": {"notes": ["The undoped crystal's own electrons and holes change the coefficient by 10 μV/K or more up to 10²⁰ per cm³ at 300 K, up to 10²⁰ at 600 K and up to 10²¹ at 900 K, and the second set's often at heavier doping and lower temperature too. Those values hang on the overlap, and on giving electrons and holes the same relaxation time. r²SCAN can close a real gap. HSE06 gives these bands a gap of 0.72 eV.", "The bands have an overlap of 0.02 eV, against a gap or overlap of under 0.05 eV without spin–orbit coupling. A narrow gap or an overlap can change much with the method, and these results with it.", "Within 0.3 eV of their top, the valence bands have maxima at Γ (one valley), at Γ (one valley, 0.04 eV lower) and at Γ (one valley, 0.07 eV lower).", "If the real crystal has a gap, even HSE06 may leave it too narrow or closed, since the structure was relaxed without one, which can move the bonds that set it.", "The undoped values hang on the overlap, and the coefficient above all on the assumption that electrons and holes have the same relaxation time. At 300, 600 and 900 K the two sets disagree even in its sign, so the bands alone don't settle it.", "The highest power factor is sought among the dopings of 10¹⁷ to 10²¹ per cm³ that give the coefficient the carriers' own sign, and leave the Fermi level within 0.5 eV of the overlap. At 900 K it is still rising at one of those limits."]}, "run_times": {"this_property": ["r²SCAN+SOC single point with band energies, 4 runs (8 atoms, 400 k-points): from 34 s (bands at 3 k-points) to 2.2 min (bands at 155 k-points) on 16 vCPUs (AMD EPYC), summing to 4.5 min.", "BoltzTraP2, band interpolation and Boltzmann transport (8 atoms, 12 bands, 268 irreducible k-points): 13 s on 4 vCPUs (Intel Xeon).", "BoltzTraP2, band interpolation and search for valleys (8 atoms, 12 bands, 268 irreducible k-points): 14 s on 4 vCPUs (Intel Xeon).", "Together these used 73 vCPU-minutes."]}}